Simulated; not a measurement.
{"formula": "BiPS4", "space_group": "Ibca", "property": "point defect", "of": {"defect": "S vacancy", "site": ["S", "16f", 0.0958, 0.1108, 0.4964]}, "method": {"name": "HSE06 supercell at one k-point, with the atoms held where r²SCAN+rVV10 left them after a search in PBEsol, and corrected for its size", "program": "VASP 6.6.1, with our DFT code for the band gap and the permittivities, and pydefect 0.10.1 for the correction", "known_error": "Seven anion vacancies' levels were 0.5 eV from measured ones on average."}, "notes": ["The remaining notes are on the crystal's structure and ground state.", "Without spin–orbit coupling, the gap in r²SCAN+rVV10 of a compound of Pb, Bi or Po can be far wider than the real one, as it is in PbTe and Bi₂Te₃.", "With spin–orbit coupling a gap in r²SCAN+rVV10 is usually too narrow, so it needn't be nearer the real one than the gap without."], "caution": "Some of these results are doubtful; see the notes after them.", "structure": {"cell": {"a": 11.058, "b": 10.6, "c": 19.535}, "sites": [["Bi", "8e", 0, 0.25, 0.1059], ["Bi", "8e", 0, 0.25, 0.3624], ["P", "8c", 0.0366, 0, 0.25], ["P", "8d", 0.25, 0.2814, 0], ["S", "16f", 0.0707, 0.0046, 0.6646], ["S", "16f", 0.0958, 0.1108, 0.4964], ["S", "16f", 0.1409, 0.1584, 0.2578], ["S", "16f", 0.2404, 0.1738, 0.0864]], "relaxed_in": "r²SCAN+rVV10", "starting_structure": "a measured one from the Crystallography Open Database"}, "values": {"host_band_gap_eV": 2.29, "stable_charges": [2, 0], "further_charges_may_be_stable": true, "transition_levels": [{"charges": "+2/0", "above_valence_band_eV": 1.27, "below_conduction_band_eV": 1.02}]}, "ground_state": {"method": "r²SCAN+rVV10", "program": "our DFT code", "energy_above_hull_meV_per_atom": 0, "magnetic_order": "none"}, "notes_on_the_results": {"notes": ["Charges from +2 to 0 were calculated, in a supercell of 48 atoms whose images lie 10.6 Å apart. There, at one mean-value k-point, away from Γ, VASP relaxed seven defect structures with PBEsol, and then, with r²SCAN+rVV10, the best at each charge that the defect held. A relaxation stops, often at its first step in the second functional, once it is predicted to gain under 4 meV more in the first or 8 meV in the second, and that gain is counted. One that runs out of steps may have up to 50 meV left. The size correction (after Kumagai and Oba) uses a static permittivity taken as 25 to 96 by axis. In our DFT code's perturbation theory with r²SCAN a polar vibration is too near zero in frequency to fix the permittivity, and that vibration is taken as real and very soft. Of three sites it is on the one that is lowest at a charge of +2, by 0.05 and 0.13 eV in PBEsol. Its other charges were started only there, and on another site its levels may differ. Of the four sites that S has, only three were calculated.", "VASP then ran HSE06 on three of the defect's structures and on the perfect cell, with the atoms held. Those are the states that were stable in r²SCAN or might become so, and the hybrid hasn't tested any other charge. The valence-band top is the perfect cell's highest level, moved by r²SCAN's step from its k-point to the true top, and the gap of 2.3 eV is HSE06's by our DFT code. These values leave out spin–orbit coupling, which narrows the ground state's gap by 0.38 eV.", "As the Fermi level rises through the gap, the defect's charge seems to go from +2 to 0. (+2/0) lies 1.27 eV above the valence-band top and 1.02 eV below the conduction-band bottom. It takes more than one electron at once (negative U), and there the charge +1 lies 0.26 eV higher. No negative state was found to be stable in the gap.", "Counting from the valence-band top, the study from r²SCAN+rVV10's energies, in the same gap, has (+2/0) at 1.24 eV.", "At a charge of +2, its nearest P (at first 2.05 Å away) moves about 0.55 Å outwards. At a charge of 0, its nearest P (at first 2.05 Å away) moves about 0.5 Å inwards.", "No run was made at a negative charge, since the search stops where PBEsol shows no level of the defect's own for more electrons, so such a state isn't ruled out.", "The study in r²SCAN has these doubts, which the hybrid hasn't tested. A separate search, for the crystal's doping limits, found this defect lower, with a formation energy at the valence-band top of 5.25 eV at a charge of −2, though perhaps on another site. So a stable charge or a level may be missing or wrong here.", "The remaining notes are on the crystal's structure and ground state.", "An estimate puts this formula's other structure higher. It rests on a stored DFT result in our DFT code's r²SCAN+D4, shifted by a fit to the scale of our DFT code's r²SCAN+rVV10. Only the shift depends on a structure that a learned potential relaxed.", "The ground state's band edges weren't searched for again with spin–orbit coupling, so its gap with that may be too wide."]}, "run_times": {"this_property": ["Our DFT code, r²SCAN single point (48 atoms, 12 k-points): 49 s on 4 vCPUs (AMD EPYC).", "Our DFT code, r²SCAN single point (48 atoms, 32 k-points): 18 s on 16 vCPUs (AMD EPYC).", "Our DFT code, r²SCAN single point with band energies, 4 runs (48 atoms): from 14 s (12 k-points, bands at 4 k-points) to 41 s (12 k-points, bands at 37 k-points) on 16 vCPUs (AMD EPYC), summing to 89 s.", "Our DFT code, HSE06 single point with band energies (48 atoms, 9 k-points, bands at 2 k-points): 4.8 min on 32 vCPUs (AMD EPYC).", "Our DFT code, r²SCAN DFPT Γ-point phonons, permittivity and Born charges with their ground state (48 atoms, 16 k-points, further k-points of its own for the field's response): 6.0 min on 16 vCPUs (AMD EPYC).", "Our DFT code, r²SCAN DFPT Γ-point phonons with their ground state (48 atoms, 72 k-points): 21 min on 16 vCPUs (AMD EPYC).", "pydefect, finite-size charge corrections, 10 runs: 2 to 3 s each on 4 vCPUs (AMD EPYC), summing to 23 s.", "Its runs, timed or not, include those on the perfect crystal, and the semilocal search for the defect's structures."]}}